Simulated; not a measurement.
{"formula": "Y2Fe4Co13", "space_group": "R3m", "property": "plasma frequency and Fermi velocity", "method": {"name": "r²SCAN", "program": "The DFT code and BoltzTraP2 26.3.1", "known_error": "In our tests on 28 metals, its plasma frequencies missed the measured ones by 13% in the median and were mostly too high, most of all in the magnets Fe and FeSn, at 1.7 and 2.6 times the measured."}, "notes": ["BoltzTraP2 interpolated the bands from 5253 irreducible k-points. The sums over the Fermi surface are at 300 K, without spin–orbit coupling. The plasma frequency is Drude's, unscreened. All electrons are taken to have one mean free path λ, which isn't calculated. Correlations that make electrons heavier are left out.", "These are the figures of the magnetic order that is given, and can change much with that order.", "The remaining notes are on the crystal's structure and ground state.", "r²SCAN puts the magnetic metals Cr, Fe and Co too low in energy beside many of their compounds, so one that has been made can seem unstable, most of all where that element is among its competing phases.", "r²SCAN can give a metal moments that are too large, or that the real one lacks, and can choose the wrong order."], "structure": {"cell": {"a": 8.32, "c": 12.248}, "sites": [["Y", "3a", 0, 0, 0], ["Y", "3a", 0, 0, 0.3177], ["Fe", "3a", 0, 0, 0.5679], ["Fe", "9b", 0.1701, 0.8299, 0.4939], ["Co", "3a", 0, 0, 0.7559], ["Co", "9b", 0.1675, 0.8325, 0.1491], ["Co", "9b", 0.1689, 0.8311, 0.8338], ["Co", "18c", -0.0012, 0.2889, 0.6599]], "relaxed_in": "r²SCAN", "starting_structure": "a guess, made by putting other elements into another crystal's structure, and relaxing or resizing it with learned potentials"}, "values": {"plasma_frequency_eV": 3.64, "rms_fermi_velocity_1e5_m_per_s": 2.95, "resistivity_times_mean_free_path_1e-16_ohm_m2": 17.3, "lowest_plasma_frequency_eV": 3.58, "highest_plasma_frequency_eV": 3.77, "resistivity_times_mean_free_path_along_best_axis_1e-16_ohm_m2": 17.2, "resistivity_times_mean_free_path_along_worst_axis_1e-16_ohm_m2": 17.3, "spin_polarisation_of_current_percent": 85}, "ground_state": {"method": "r²SCAN", "program": "dft", "energy_above_hull_meV_per_atom": 62, "magnetic_order": "ferromagnetic"}, "notes_on_the_results": {"notes": ["The plasma frequency is 3.58 eV in the ab plane and 3.77 along c, with a root mean square of 3.64.", "The resistivity times λ is 17.3 × 10⁻¹⁶ Ω m² in the ab plane and 17.2 along c, with a harmonic mean of 17.3.", "The mean plasma frequency is 3.51 eV for the majority spin and 0.98 eV for the minority spin, which add in squares. In these sums the two spins have 0.14 and 0.61 states per eV and atom, with root-mean-square velocities of 6.50 and 0.88 × 10⁵ m/s. With one relaxation time, the current's spin polarisation is 85%, in favour of the majority spin."]}, "run_times": {"this_property": ["r²SCAN single point with band energies, 51 runs (19 atoms, 400 k-points, spin-polarised): from 55 s to 5.0 min (both of those: bands at 219 k-points) on 16 vCPUs, summing to 2.5 h.", "BoltzTraP2, band interpolation and Boltzmann transport, 5 runs (19 atoms): from 10 s (19 bands, 50 irreducible k-points) to 44 s (20 bands, 2,128 irreducible k-points) on 4 vCPUs (AMD EPYC), summing to 95 s.", "BoltzTraP2, band interpolation and Boltzmann transport (19 atoms, 20 bands, 5,253 irreducible k-points): 2.3 min on 32 vCPUs (Intel Xeon).", "Together these used 41 vCPU-hours."]}}